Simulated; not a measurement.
{"stack_from_the_bottom_up": "W(110) | 6 atomic planes of TiN(001) | W(110)", "subject": "The electrical resistance and the adhesion of a thin crystalline layer between two conductors, as at the floor of a via in a chip's wiring.", "series": ["Conductors on both sides of 6 atomic planes of TiN(001) (what changes is the conductor, and with it the match of the lattices)", "Films of TiN(001) between two crystals of W(110) (what changes is the film's thickness)"], "method": {"structure": "Plane-wave PAW r²SCAN in our DFT code, at 0 K, with a smooth cutoff centred on 510 eV and no spin–orbit coupling. The slab has 288 atoms and 107 Å², with vacuum beyond it and a dipole correction. Its crystals share one plane lattice, at which each bulk was relaxed along the normal. Each lead's outer planes keep that bulk's spacing, and the upper ones move as one block. The rest was relaxed with 8 k-points in the plane and 0.2 eV of Gaussian smearing, without spin.", "search": "The learned potentials PET-MAD-XS and PET-MAD proposed forms, in 630 relaxations and short anneals. Those varied each crystal's translation and twin, and the number of each lead's atoms at its face (by whole formula units), which come from or go to its bulk. 2 of 2 independent searches ended within 0.01 J/m² of PET-MAD's lowest. r²SCAN relaxed 5 forms, and the lowest that kept both leads' crystals whole is given. The faces, their terminations and orientation, and the repeat were chosen, and not searched. The interfaces were kept sharp, so mixing and reaction weren't tried.", "resistance": "Landauer transmission at zero bias between two semi-infinite perfect crystals, from plane-wave PAW DFT in our DFT code, in r²SCAN, PBEsol and LAK (the meta-GGA of Lebeda, Aschebrock and Kümmel), all on one structure. The junction's potential comes from a slab of 438 atoms, with about 15 Å or more of each crystal, k-points that span 38 Å or more, a Gaussian smearing of 0.1 eV and no search for lower electronic states. Each crystal's potential comes from a bulk run of its own. The plane waves fade out smoothly around 510 eV in r²SCAN, 480 eV in PBEsol and 570 eV in LAK. The conductance per area, G, is averaged over the electrons' energies at 300 K, with the atoms at rest, and is summed over 50 inequivalent k-points in r²SCAN, on a fixed mesh of 12×8. With G₁ and G₂ the perfect crystals' ballistic conductances, the specific resistance is 1/G − (1/G₁ + 1/G₂)/2, a formula that takes the arriving electrons' directions to be randomised. 1 fΩ m² is 10⁻¹⁵ Ω m².", "adhesion": "The work of adhesion parts two materials. A bare lead is left with a perfect, pure face, for which any atoms come from or go to its bulk, and a film stays on its other side. The stack has the same layers from both ends, so only its upper side was parted. Each half keeps the stack's plane lattice, and was shaken and relaxed by r²SCAN, with no search for reconstructions. The energies are single points with 18 k-points and 0.15 eV of smearing, extrapolated to none, each with a search for lower electronic states, which tries other magnetic orders in r²SCAN only. PBEsol and RPBE use r²SCAN's structures, scaled evenly to their own mean volume of the two leads."}, "checks_and_errors": {"resistance": "This method missed its lab check. On sharp joins of 27 pairs of elemental metals, the main method differed from the resistances measured in cold, mostly sputtered multilayers by a factor of 1.8 on average, with 16 too high, and several off by over threefold. A magnet counted by a quarter of the sum of its two spins' resistances. Without the 4 pairs that mix most in those samples the mean factor was 1.6. Where two pairs' measurements differ by over 75%, it ordered them rightly 83% of the time. Through a layer of h-BN it was many orders of magnitude under the one measurement, whose transferred sheet may not have been in clean contact. We found no usable measurement for a conducting liner, a residue or a compound's join. As a second code, SIESTA with TBtrans repeated 88 of our smaller junctions in PBEsol, on the same structures and by the same formula. Of those, 53 had a liner or residue, and 81 were drawn at random. It gave no result on 2 more. It hadn't finished 2 more. Our DFT code's whole resistance differed from SIESTA's by a median 1.9%, and by at most 17%.", "adhesion": "Works of adhesion missed our lab check, on 12 similar pairs, nearly all with Cu. Clean cells at 0 K differed from the measurements, most of which were made hot, by 99% of their size on average (10 too high).", "our_tests_of_these_stacks": "In 12 stacks, longer leads with refined k-points moved the resistance by under 4%, but by 9% through graphene. In eight, denser k-points moved the work by under 1%. Relaxing 4 Å more of each lead moved the work by up to 3%, and the resistance by up to 4% in six joins and by 5, 9 and 21% through three crystalline films. In 11 such stacks drawn at random, a search of twice the effort from another seed found a form over 0.01 J/m² lower once, by 0.08 J/m². The match matters more: Mo(001) | TiN(001) | Mo(001) had about three times the resistance and twice the adhesion with Mo[100] along TiN[110], atom for atom, as with their cube axes aligned, at 8:9 cells.", "limits": "The film has no vacancies or grain boundaries, and its atoms are at rest, so it lacks a real film's own resistivity, and its resistance needn't rise with its thickness. A real liner is often amorphous, off its formula or oxidised. A small repeat has no widely spaced misfit dislocations, and fixes the crystals' orientation and strain."}, "layers_in_r²SCAN": {"lower W": {"crystal": "bcc", "surface_cells": 15, "principal_strains_in_the_plane_percent": [1.1, -0.8], "strain_along_the_normal_percent": -0.1}, "TiN": {"crystal": "rock salt", "surface_cells": 12, "principal_strains_in_the_plane_percent": [1.7, -2.2], "height_from_its_lowest_atom_to_its_highest_A": 10.91, "mean_and_largest_distance_of_an_atom_from_its_crystal's_site_A": [0.05, 0.16], "least_angle_between_its_closest_rows_of_metal_atoms_and_those_of_the_crystal_below_deg": 8}, "upper W": {"crystal": "bcc", "surface_cells": 15, "principal_strains_in_the_plane_percent": [1.1, -0.8], "strain_along_the_normal_percent": -0.1, "least_angle_between_its_closest_rows_of_metal_atoms_and_those_of_the_crystal_below_deg": 8}, "atoms_added_to_the_lower_and_the_upper_lead's_perfect_face": [-3, -3]}, "resistance": {"by_method": {"r²SCAN": {"specific_resistance_fOhm_m2": 3.21, "conductance_per_fOhm_m2": 0.2239, "perfect_crystal's_ballistic_conductance_per_fOhm_m2": 0.799, "percent_of_channels_reflected": 72.0, "change_in_the_resistance_on_every_other_k_point_percent": -0.3}, "PBEsol": {"specific_resistance_fOhm_m2": 3.0, "conductance_per_fOhm_m2": 0.2423, "perfect_crystal's_ballistic_conductance_per_fOhm_m2": 0.885, "percent_of_channels_reflected": 72.6, "change_in_the_resistance_on_every_other_k_point_percent": 0.7}, "LAK": {"specific_resistance_fOhm_m2": 3.61, "conductance_per_fOhm_m2": 0.1979, "perfect_crystal's_ballistic_conductance_per_fOhm_m2": 0.695, "percent_of_channels_reflected": 71.5, "change_in_the_resistance_on_every_other_k_point_percent": 0.2}, "PBEsol+SOC": {"no_result": "It ran out of memory."}}, "range_across_methods_as_percent_of_their_mean": 18.8, "what_it_adds_to_a_via_of_10_by_10_nm_in_r²SCAN_ohm": 32.1}, "adhesion": {"TiN | upper W": {"work_of_adhesion_J_m2": {"r²SCAN": 2.49, "PBEsol": 2.71, "RPBE": 1.9}, "work_functions_of_the_parted_faces_in_r²SCAN_eV": {"lower half": 2.75, "upper half": 4.85}}}, "with_copper_for_comparison": {"Cu(111) | 6 atomic planes of TiN(001) | Cu(111)": {"specific_resistance_fOhm_m2": {"r²SCAN": 2.37, "PBEsol": 2.34, "LAK": 2.36}, "work_of_adhesion_J_m2": {"r²SCAN": 1.31, "PBEsol": 1.42, "RPBE": 0.71}}}, "bonds_and_charges_in_r²SCAN": {"lower W | TiN": {"spacing_of_the_two_first_layers_A": 2.09, "their_ranges_of_heights_A": [0.1, 0.26], "pairs_of_the_two_materials": {"W-N": {"shortest_A": 2.12, "within_2.59_A": {"per_nm2": 11.2, "mean_A": 2.16}}, "W-Ti": {"shortest_A": 2.65, "within_3.48_A": {"per_nm2": 44.9, "mean_A": 2.98}}}, "atoms_at_the_interface": {"lower W": {"W": {"atoms": 12, "mean_bader_charge_e": 0.08}}, "TiN": {"Ti": {"atoms": 12, "mean_bader_charge_e": 1.68}, "N": {"atoms": 12, "mean_bader_charge_e": -1.79}}}}, "TiN | upper W": {"spacing_of_the_two_first_layers_A": 2.09, "their_ranges_of_heights_A": [0.26, 0.1], "pairs_of_the_two_materials": {"N-W": {"shortest_A": 2.12, "within_2.59_A": {"per_nm2": 11.2, "mean_A": 2.16}}, "Ti-W": {"shortest_A": 2.65, "within_3.48_A": {"per_nm2": 44.9, "mean_A": 2.98}}}, "atoms_at_the_interface": {"TiN": {"Ti": {"atoms": 12, "mean_bader_charge_e": 1.68}, "N": {"atoms": 12, "mean_bader_charge_e": -1.79}}, "upper W": {"W": {"atoms": 12, "mean_bader_charge_e": 0.08}}}}, "the leads' deeper relaxed planes": {"lower W": {"W": {"atoms": 30, "mean_bader_charge_e": 0.0}}, "upper W": {"W": {"atoms": 30, "mean_bader_charge_e": 0.0}}}, "net_bader_charge_e_per_nm2": {"lower W": 0.7, "TiN": -1.5, "upper W": 0.7}}, "structure": {"about": "The relaxed slab. Its first 30 atoms and its next 30 are perfect crystal, which the lower and the upper lead continue.", "cell_A": [[8.3103, 0.0, 0.0], [3.8502, 12.8571, 0.0], [0.0, 0.0, 47.0]], "atoms_A": [["W", 9.985, 11.143, 8.738], ["W", 0.0, 0.0, 8.738], ["W", 2.175, 1.714, 8.738], ["W", 4.351, 3.429, 8.738], ["W", 6.526, 5.143, 8.738], ["W", 8.702, 6.857, 8.738], ["W", 2.567, 8.571, 8.738], ["W", 4.742, 10.286, 8.738], ["W", 6.918, 12.0, 8.738], ["W", 5.243, 0.857, 8.738], ["W", 7.418, 2.571, 8.738], ["W", 1.283, 4.286, 8.738], ["W", 3.459, 6.0, 8.738], ["W", 5.634, 7.714, 8.738], ["W", 7.81, 9.429, 8.738], ["W", 3.209, 10.714, 6.5], ["W", 5.384, 12.428, 6.5], ["W", 3.709, 1.286, 6.5], ["W", 5.885, 3.0, 6.5], ["W", 8.06, 4.714, 6.5], ["W", 1.925, 6.429, 6.5], ["W", 4.101, 8.143, 6.5], ["W", 6.276, 9.857, 6.5], ["W", 8.451, 11.571, 6.5], ["W", 6.777, 0.429, 6.5], ["W", 0.642, 2.143, 6.5], ["W", 2.817, 3.857, 6.5], ["W", 4.993, 5.571, 6.5], ["W", 7.168, 7.286, 6.5], ["W", 9.343, 9.0, 6.5], ["W", 1.634, 1.287, 36.904], ["W", 11.619, 12.43, 36.904], ["W", 9.443, 10.715, 36.904], ["W", 7.268, 9.001, 36.904], ["W", 5.092, 7.287, 36.904], ["W", 2.917, 5.573, 36.904], ["W", 9.052, 3.858, 36.904], ["W", 6.876, 2.144, 36.904], ["W", 4.701, 0.43, 36.904], ["W", 6.376, 11.573, 36.904], ["W", 4.2, 9.858, 36.904], ["W", 10.335, 8.144, 36.904], ["W", 8.16, 6.43, 36.904], ["W", 5.984, 4.715, 36.904], ["W", 3.809, 3.001, 36.904], ["W", 3.167, 0.858, 39.142], ["W", 4.842, 12.001, 39.142], ["W", 10.977, 10.287, 39.142], ["W", 8.802, 8.573, 39.142], ["W", 6.626, 6.858, 39.142], ["W", 4.451, 5.144, 39.142], ["W", 2.275, 3.43, 39.142], ["W", 8.41, 1.716, 39.142], ["W", 6.235, 0.001, 39.142], ["W", 7.91, 11.144, 39.142], ["W", 5.734, 9.43, 39.142], ["W", 3.559, 7.715, 39.142], ["W", 9.694, 6.001, 39.142], ["W", 7.518, 4.287, 39.142], ["W", 5.343, 2.573, 39.142], ["W", 8.605, 2.163, 15.474], ["W", 6.132, 3.816, 15.423], ["W", 4.551, 6.277, 15.384], ["W", 6.032, 9.04, 15.422], ["W", 8.248, 11.096, 15.473], ["W", 6.513, 0.235, 15.481], ["W", 5.649, 12.624, 15.483], ["W", 3.916, 1.763, 15.475], ["W", 2.475, 4.107, 15.404], ["W", 7.61, 6.58, 15.385], ["W", 9.686, 8.75, 15.405], ["W", 3.555, 10.695, 15.476], ["W", 6.957, 12.0, 13.241], ["W", 5.204, 0.857, 13.241], ["W", 7.311, 2.556, 13.214], ["W", 9.446, 4.277, 13.212], ["W", 3.377, 5.988, 13.129], ["W", 5.696, 7.691, 13.199], ["W", 7.887, 9.371, 13.219], ["W", 10.036, 11.1, 13.245], ["W", 0.0, 0.0, 13.255], ["W", 2.125, 1.757, 13.245], ["W", 4.274, 3.486, 13.22], ["W", 6.464, 5.166, 13.201], ["W", 8.783, 6.869, 13.129], ["W", 2.715, 8.58, 13.212], ["W", 4.85, 10.301, 13.215], ["W", 8.477, 11.568, 10.995], ["W", 6.771, 0.42, 10.993], ["W", 8.926, 2.137, 10.996], ["W", 2.782, 3.848, 10.974], ["W", 4.976, 5.579, 10.957], ["W", 7.184, 7.278, 10.956], ["W", 9.379, 9.01, 10.974], ["W", 3.235, 10.721, 10.996], ["W", 5.39, 12.437, 10.993], ["W", 3.684, 1.289, 10.995], ["W", 5.844, 3.0, 10.982], ["W", 8.031, 4.704, 10.956], ["W", 1.925, 6.429, 10.944], ["W", 4.13, 8.153, 10.956], ["W", 6.317, 9.858, 10.982], ["Ti", 3.932, 8.563, 17.383], ["Ti", 10.098, 10.769, 17.575], ["Ti", 4.158, 0.0, 17.578], ["Ti", 2.062, 2.09, 17.574], ["Ti", 8.23, 4.294, 17.38], ["Ti", 6.081, 6.43, 17.542], ["Ti", 5.958, 10.73, 17.53], ["Ti", 0.0, 0.002, 17.581], ["Ti", 6.207, 2.128, 17.53], ["Ti", 4.112, 4.224, 17.519], ["Ti", 1.925, 6.429, 17.367], ["Ti", 8.05, 8.635, 17.519], ["N", 3.845, 10.7, 17.589], ["N", 6.255, 0.041, 17.622], ["N", 4.127, 2.085, 17.61], ["N", 2.032, 4.29, 17.471], ["N", 8.14, 6.43, 17.461], ["N", 5.989, 8.626, 17.58], ["N", 5.907, 12.817, 17.618], ["N", 8.317, 2.159, 17.591], ["N", 6.173, 4.232, 17.58], ["N", 4.022, 6.429, 17.46], ["N", 10.13, 8.569, 17.472], ["N", 8.035, 10.773, 17.611], ["Ti", 3.883, 10.685, 19.645], ["Ti", 6.245, 0.018, 19.696], ["Ti", 4.115, 2.134, 19.665], ["Ti", 1.981, 4.308, 19.568], ["Ti", 8.167, 6.417, 19.571], ["Ti", 6.003, 8.592, 19.632], ["Ti", 5.917, 12.841, 19.686], ["Ti", 8.279, 2.173, 19.651], ["Ti", 6.161, 4.267, 19.63], ["Ti", 3.996, 6.442, 19.571], ["Ti", 10.18, 8.55, 19.566], ["Ti", 8.047, 10.724, 19.671], ["N", 0.001, 0.0, 19.681], ["N", 6.198, 2.143, 19.665], ["N", 4.063, 4.288, 19.617], ["N", 1.926, 6.43, 19.537], ["N", 8.1, 8.57, 19.617], ["N", 5.963, 10.716, 19.663], ["N", 2.039, 2.146, 19.661], ["N", 8.227, 4.293, 19.59], ["N", 6.081, 6.429, 19.625], ["N", 3.934, 8.566, 19.59], ["N", 10.124, 10.711, 19.663], ["N", 4.156, 0.002, 19.691], ["Ti", -0.003, 0.001, 21.818], ["Ti", 6.187, 2.148, 21.815], ["Ti", 4.051, 4.298, 21.766], ["Ti", 1.927, 6.429, 21.766], ["Ti", 8.11, 8.561, 21.77], ["Ti", 5.975, 10.712, 21.815], ["Ti", 2.031, 2.153, 21.798], ["Ti", 8.219, 4.293, 21.789], ["Ti", 6.08, 6.429, 21.762], ["Ti", 3.946, 8.565, 21.785], ["Ti", 10.132, 10.704, 21.797], ["Ti", 4.16, 0.0, 21.824], ["N", 8.262, 2.147, 21.758], ["N", 6.137, 4.286, 21.734], ["N", 4.002, 6.433, 21.701], ["N", 10.184, 8.567, 21.717], ["N", 8.056, 10.713, 21.766], ["N", 2.078, 0.001, 21.78], ["N", 1.978, 4.292, 21.71], ["N", 8.161, 6.426, 21.703], ["N", 6.026, 8.572, 21.729], ["N", 3.897, 10.711, 21.76], ["N", 6.234, 0.001, 21.789], ["N", 4.11, 2.145, 21.768], ["Ti", 8.252, 2.137, 23.852], ["Ti", 6.129, 4.277, 23.843], ["Ti", 4.0, 6.43, 23.816], ["Ti", 10.188, 8.583, 23.844], ["Ti", 8.065, 10.722, 23.855], ["Ti", 2.08, 0.001, 23.878], ["Ti", 1.973, 4.282, 23.825], ["Ti", 8.163, 6.429, 23.823], ["Ti", 6.035, 8.575, 23.825], ["Ti", 3.9, 10.726, 23.871], ["Ti", 6.233, 0.001, 23.874], ["Ti", 4.109, 2.132, 23.874], ["N", 8.208, 4.283, 23.883], ["N", 6.082, 6.429, 23.86], ["N", 3.955, 8.574, 23.875], ["N", 10.136, 10.72, 23.924], ["N", 4.158, -0.003, 23.94], ["N", 2.023, 2.144, 23.906], ["N", 1.926, 6.429, 23.851], ["N", 8.113, 8.576, 23.881], ["N", 5.984, 10.715, 23.912], ["N", -0.001, 0.004, 23.938], ["N", 6.182, 2.138, 23.93], ["N", 4.05, 4.285, 23.873], ["Ti", 8.191, 4.257, 25.99], ["Ti", 6.093, 6.446, 25.955], ["Ti", 3.963, 8.563, 25.97], ["Ti", 10.141, 10.737, 26.075], ["Ti", 4.164, -0.012, 26.07], ["Ti", 1.999, 2.163, 26.011], ["Ti", 1.915, 6.412, 25.945], ["Ti", 8.127, 8.602, 25.996], ["Ti", 6.007, 10.695, 26.008], ["Ti", 8.303, 0.013, 26.07], ["Ti", 6.179, 2.122, 26.072], ["Ti", 4.045, 4.296, 25.976], ["N", 8.159, 6.43, 25.959], ["N", 6.047, 8.571, 25.978], ["N", 3.91, 10.717, 26.024], ["N", 6.234, 0.0, 26.104], ["N", 4.097, 2.142, 26.024], ["N", 1.962, 4.286, 25.976], ["N", 10.196, 8.576, 25.978], ["N", 8.076, 10.721, 26.051], ["N", 2.079, 0.001, 26.015], ["N", 8.243, 2.137, 26.051], ["N", 6.121, 4.284, 25.98], ["N", 4.004, 6.428, 25.95], ["Ti", 8.161, 6.428, 28.06], ["Ti", 6.052, 8.557, 28.111], ["Ti", 3.96, 10.652, 28.122], ["Ti", 6.235, 0.001, 28.274], ["Ti", 4.048, 2.206, 28.122], ["Ti", 1.953, 4.302, 28.111], ["Ti", 10.222, 8.518, 28.066], ["Ti", 8.078, 10.724, 28.258], ["Ti", 2.079, -0.001, 28.099], ["Ti", 8.24, 2.135, 28.261], ["Ti", 6.098, 4.339, 28.067], ["Ti", 4.002, 6.43, 28.063], ["N", 8.166, 8.587, 28.051], ["N", 6.022, 10.661, 28.061], ["N", 0.02, 0.0, 28.179], ["N", 6.128, 2.14, 28.17], ["N", 4.033, 4.345, 28.031], ["N", 1.905, 6.389, 28.018], ["N", 10.191, 10.718, 28.169], ["N", 4.138, 0.001, 28.181], ["N", 1.987, 2.198, 28.061], ["N", 8.153, 4.271, 28.05], ["N", 6.103, 6.47, 28.022], ["N", 3.975, 8.514, 28.03], ["W", 5.685, 2.323, 30.237], ["W", 3.609, 0.152, 30.257], ["W", 5.979, 10.247, 30.219], ["W", 3.763, 8.191, 30.168], ["W", 9.958, 6.195, 30.159], ["W", 7.865, 4.267, 30.166], ["W", 4.244, 4.667, 30.166], ["W", 2.028, 2.614, 30.218], ["W", 4.4, 12.707, 30.256], ["W", 10.634, 10.537, 30.236], ["W", 8.455, 8.592, 30.165], ["W", 6.362, 6.663, 30.158], ["W", 2.956, 5.572, 32.4], ["W", 9.159, 3.873, 32.427], ["W", 7.025, 2.153, 32.43], ["W", 4.783, 0.441, 32.512], ["W", 6.314, 11.595, 32.442], ["W", 4.123, 9.915, 32.422], ["W", 10.285, 8.187, 32.397], ["W", 8.16, 6.43, 32.386], ["W", 6.035, 4.672, 32.396], ["W", 3.886, 2.943, 32.421], ["W", 1.696, 1.263, 32.44], ["W", 11.537, 12.417, 32.512], ["W", 9.295, 10.706, 32.43], ["W", 7.16, 8.985, 32.426], ["W", 5.053, 7.286, 32.4], ["W", 9.699, 6.009, 34.648], ["W", 7.545, 4.293, 34.646], ["W", 5.378, 2.582, 34.668], ["W", 3.184, 0.851, 34.685], ["W", 4.826, 12.008, 34.685], ["W", 10.942, 10.277, 34.668], ["W", 8.775, 8.566, 34.646], ["W", 6.62, 6.85, 34.648], ["W", 4.476, 5.14, 34.646], ["W", 2.316, 3.43, 34.66], ["W", 8.44, 1.726, 34.685], ["W", 6.235, 0.001, 34.697], ["W", 7.88, 11.133, 34.685], ["W", 5.693, 9.429, 34.66], ["W", 3.533, 7.719, 34.646]]}, "run_times": ["r²SCAN relaxation of a bulk crystal, in our DFT code, 2 runs (1 to 2 atoms): 4 to 6 s each on 8 vCPUs (AMD EPYC).", "r²SCAN relaxation of the bulk crystals on their common plane lattice, in our DFT code (2 atoms): 85 s on 16 vCPUs (AMD EPYC).", "search for the stack's forms with the learned potentials PET-MAD-XS and PET-MAD, 2 runs (288 atoms): 3,298 to 3,892 s each on 16 vCPUs (AMD EPYC).", "r²SCAN relaxation of the stack, in our DFT code, 5 runs (288 to 290 atoms): 53 to 88 s each on one H100.", "r²SCAN single point of a strained bulk crystal, in our DFT code (1 atoms): 53 s on 16 vCPUs (Intel Xeon).", "r²SCAN single point, in our DFT code, 3 runs (75 to 288 atoms): 72 to 178 s each on one H100.", "r²SCAN relaxation of one of the parted halves, in our DFT code (216 atoms): 45 s on one H100.", "PBEsol relaxation of a bulk crystal, in our DFT code (1 atoms): 8 s on 16 vCPUs (AMD EPYC).", "PBEsol single point, in our DFT code, 3 runs (75 to 288 atoms): 33 to 109 s each on one H100.", "RPBE relaxation of a bulk crystal, in our DFT code (1 atoms): 7 s on 16 vCPUs (AMD EPYC).", "RPBE single point, in our DFT code, 3 runs (75 to 288 atoms): 32 to 99 s each on one H100.", "r²SCAN relaxation of one of the parted halves, in our DFT code (75 atoms): 173 s on 16 vCPUs (AMD EPYC).", "r²SCAN single point, in our DFT code, in which at least one calculation stopped for want of memory: 856 s on 16 vCPUs (Intel Xeon).", "PBEsol single point, in our DFT code, in which at least one calculation stopped for want of memory: 159 s on 16 vCPUs (AMD EPYC).", "RPBE single point, in our DFT code, in which at least one calculation stopped for want of memory: 235 s on 16 vCPUs (Intel Xeon).", "PBEsol single point of a strained bulk crystal, in our DFT code (1 atoms): 29 s on 16 vCPUs (AMD EPYC).", "RPBE single point of a strained bulk crystal, in our DFT code (1 atoms): 31 s on 16 vCPUs (AMD EPYC).", "r²SCAN transmission in our DFT code (438 atoms): 292 s on one H100.", "PBEsol transmission in our DFT code (438 atoms): 288 s on one H100.", "LAK transmission in our DFT code (438 atoms): 342 s on one H100.", "transmission in our DFT code, with no result as it ran out of memory, 2 runs: 35 to 43 s each on one H100.", "PBEsol+SOC transmission in our DFT code, in which at least one calculation stopped for want of memory, 2 runs: 3 to 5 s each on 32 vCPUs (AMD EPYC 9755)."]}